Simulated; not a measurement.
{"formula": "Cs2TeI6", "space_group": "Fm-3m", "property": "point defect", "of": {"defect": "Te vacancy"}, "method": {"name": "HSE06 supercell at one k-point, with the atoms held where r²SCAN+rVV10 left them after a search in PBEsol, and corrected for its size", "program": "VASP 6.6.1, with our DFT code for the band gap and the permittivities, and pydefect 0.10.1 for the correction", "known_error": "This sort of defect wasn't checked systematically, but donors' levels deeper than 0.1 eV were 0.3 eV from measured ones on average, and anion vacancies' 0.5 eV; it binds localised holes less deeply than our study in r²SCAN, by up to 2 eV in the widest gaps."}, "notes": ["Charges from +4 to −4 were calculated, in a supercell of 54 atoms whose images lie 14.3 Å apart. There, at one mean-value k-point, away from Γ, VASP relaxed 52 defect structures with PBEsol, and then, with r²SCAN+rVV10, the best at each charge that the defect held. A relaxation stops, often at its first step in the second functional, once it is predicted to gain under 4 meV more in the first or 8 meV in the second, and that gain is counted. One that runs out of steps may have up to 50 meV left. The size correction (after Kumagai and Oba) uses a static permittivity of 9.0.", "The remaining notes are on the crystal's structure and ground state.", "The gap of a halide in r²SCAN+rVV10 is typically 25 to 35% too narrow, by our tests.", "With spin–orbit coupling a gap in r²SCAN+rVV10 is usually too narrow, so it needn't be nearer the real one than the gap without."], "caution": "Some of these results are doubtful; see the notes after them.", "values": {"host_band_gap_eV": 1.77, "stable_charges": [2, 0, -1, -2], "further_charges_may_be_stable": true, "transition_levels": [{"charges": "+2/0", "above_valence_band_eV": 0.49, "below_conduction_band_eV": 1.28}, {"charges": "0/-1", "above_valence_band_eV": 1.57, "below_conduction_band_eV": 0.2}, {"charges": "-1/-2", "above_valence_band_eV": 1.73, "below_conduction_band_eV": 0.05}]}, "structure": {"cell": {"a": 11.683}, "sites": [["Cs", "8c", 0.25, 0.25, 0.25], ["Te", "4a", 0, 0, 0], ["I", "24e", 0.252, 0, 0]], "relaxed_in": "r²SCAN+rVV10", "starting_structure": "a calculated one from the Materials Project"}, "ground_state": {"method": "r²SCAN+rVV10", "program": "our DFT code", "energy_above_hull_meV_per_atom": 0, "magnetic_order": "none"}, "notes_on_the_results": {"notes": ["VASP then ran HSE06 on seven of the defect's structures and on the perfect cell, with the atoms held. Those are the states that were stable in r²SCAN or might become so, and the hybrid hasn't tested any other charge. The valence-band top is the perfect cell's highest level, moved by r²SCAN's step from its k-point to the true top, and the gap of 1.8 eV is HSE06's by our DFT code. These values leave out spin–orbit coupling, which narrows the ground state's gap by 0.23 eV.", "As the Fermi level rises through the gap, the defect's charge goes from +2 to 0, then −1, then −2. (+2/0) lies 0.49 eV above the valence-band top and 1.28 eV below the conduction-band bottom. It takes more than one electron at once, but there the charge +1 lies 0.01 eV higher, so near that a negative U isn't shown. (0/−1) lies 1.57 eV above the valence-band top and 0.20 eV below the conduction-band bottom. (−1/−2) lies 1.73 eV above the valence-band top and 0.05 eV below the conduction-band bottom.", "Counting from the valence-band top, the study from r²SCAN+rVV10's energies, in the same gap, has (+2/+1) at 0.28 eV; (+1/0) at 0.45 eV; (0/−1) unsettled at 1.40 eV. That study's energy at a charge of −1 isn't plain r²SCAN's, whose self-interaction tends to spread a carrier. The trapped hole's energy is taken from its orbital, as calculated in the same structure without that carrier.", "At a charge of −2, one I atom nearby moves 2.0 Å towards the site, and then has 2 I at 2.92 Å. At a charge of −1, with one unpaired electron and 92% of the atoms' spin on three I, one I atom nearby moves 2.4 Å, into the empty site, and then has 4 I at 2.91 to 3.30 Å. At a charge of 0, one I atom nearby moves 2.5 Å, into the empty site, and then has 4 I at 2.93 Å. At a charge of +2, one I atom nearby moves 3.0 Å, into the empty site, and then has 4 I at 2.93 to 2.95 Å, while one other I atom moves 1.5 Å, and 8 atoms have between them formed 6 I–I bonds of 2.82 to 3.19 Å.", "With self-interaction taken out, the study in r²SCAN traps a hole 1.81 eV from the valence-band top, at a charge of −1. Methods can differ by half an eV or more on such a carrier, even on one structure.", "At a charge of +4, +3, +2 and −1 at least one starting structure didn't settle, or rearranged the whole cell, and is left out. At a charge of −2 or above, the vacancy's holes can bond the anions around it in many ways. So further starting structures brought those anions together, or moved one towards the empty site. The most promising new structures, if any, were also relaxed in r²SCAN+rVV10, and count where it finds them clearly lower. A still lower one isn't ruled out. That near the conduction-band bottom, and at so high a charge, (−1/−2) may not lie in the gap at all, given the error of the correction for the cell's size.", "At a charge of −1, 0 and +2 it has in effect become I on Te's site beside a vacancy of I. No barrier to that change was calculated, so a plain vacancy may persist, with other levels. Only the nearest neighbours are listed, so longer bonds may be left out.", "The charge −1 is stable by only 0.08 eV, which is within this method's error, so it may not be stable at all."]}, "run_times": {"this_property": ["Our DFT code, r²SCAN single point, 2 runs (9 atoms): 7 s (3×3×3 k-mesh) and 9 s (5×5×5 k-mesh) on 4 vCPUs (Intel Xeon).", "Our DFT code, r²SCAN single point with band energies, 3 runs (9 atoms, 3×3×3 k-mesh): from 9 s (bands at 15 k-points) to 11 s (bands at 22 k-points) on 4 vCPUs (Intel Xeon), summing to 30 s.", "Our DFT code, HSE06 single point (9 atoms, 4×4×4 k-mesh): 51 s on 16 vCPUs (Intel Xeon).", "Our DFT code, r²SCAN single point with band energies (9 atoms, 4×4×4 k-mesh, bands at 4 k-points): 11 s on 4 vCPUs (Intel Xeon).", "Our DFT code, r²SCAN DFPT Γ-point phonons, permittivity and Born charges with their ground state (9 atoms, 4×4×4 k-mesh, further k-points of its own for the field's response): 54 s on 16 vCPUs (Intel Xeon).", "pydefect, finite-size charge corrections, 75 runs: 2 to 3 s each on 4 vCPUs, summing to 2.7 min.", "Its runs, timed or not, include those on the perfect crystal, and the semilocal search for the defect's structures."]}}